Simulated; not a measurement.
{"formula": "CrRh3Ir6", "space_group": "P2_1/m", "property": "Bader charges", "method": {"name": "r²SCAN, with Bader's analysis of the density", "program": "our DFT code", "known_error": "In our tests on over 100 crystals, our DFT code's and VASP's mean charges of an element differed by 0.01 e in the median, and by about 0.3 e at most, in perchlorates, where our DFT code's match a calculation with all the electrons."}, "notes": ["Sites are numbered by element in the order of the structure's list, and are given only where an element's atoms differ by 0.05 e or more.", "A Bader charge is not an oxidation state: in a salt it's usually smaller, and in an alloy it also counts how the atoms share the space.", "Our own script averages the atoms' charges, and gives any maximum of the density on a bond between two like atoms of a non-metal or metalloid to those atoms.", "Electrons between the atoms, as in an electride, count as an atom's unless the density has a maximum there.", "The values leave out spin–orbit coupling.", "The remaining notes are on the crystal's structure and ground state.", "r²SCAN puts the magnetic metals Cr, Fe and Co too low in energy beside many of their compounds, so one that has been made can seem unstable, most of all where that element is among its competing phases.", "r²SCAN can give a metal moments that are too large, or that the real one lacks, and can choose the wrong order."], "values": {"mean_charges_e": {"Cr": 1.07, "Rh": 0.1, "Ir": -0.23}, "charges_of_unlike_sites_e": {"Ir1": -0.36, "Ir2": -0.18, "Ir3": -0.11, "Ir4": -0.37, "Ir5": -0.17, "Ir6": -0.18}, "mean_basin_volumes_Å3": {"Cr": 8.9, "Rh": 13.1, "Ir": 15.1}}, "structure": {"cell": {"a": 8.525, "b": 3.817, "c": 8.537, "beta": 90.07}, "sites": [["Cr", "2e", 0.0526, 0.25, 0.3973], ["Rh", "2e", 0.25, 0.25, 0.0011], ["Rh", "2e", 0.4492, 0.25, 0.5998], ["Rh", "2e", 0.6515, 0.25, 0.2002], ["Ir", "2e", 0.1441, 0.25, 0.6945], ["Ir", "2e", 0.3481, 0.25, 0.3019], ["Ir", "2e", 0.5484, 0.25, 0.8987], ["Ir", "2e", 0.7591, 0.25, 0.5003], ["Ir", "2e", 0.8507, 0.25, 0.7964], ["Ir", "2e", 0.9514, 0.25, 0.1024]], "relaxed_in": "r²SCAN", "starting_structure": "a calculated one from the Alexandria database"}, "ground_state": {"method": "r²SCAN", "program": "our DFT code", "energy_above_hull_meV_per_atom": 32, "magnetic_order": "antiferromagnetic"}, "run_times": {"this_property": ["Our DFT code, r²SCAN single point with Bader charges (40 atoms, 144 k-points, spin-polarised): 18 min on 16 vCPUs (Intel Xeon)."]}}